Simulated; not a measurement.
{"formula": "AgInTe2", "space_group": "I-42d", "property": "permittivity and refractive index", "units": {}, "notes": ["The starting structure is a measured one from the Crystallography Open Database, with 8 atoms in the primitive cell.", "A method without structure_from relaxed the crystal itself. Its time sums all of its runs on this crystal, with any search of magnetic orders. A method with structure_from starts from that ground state, whose runs its time leaves out, and so does one with relaxed_again_from, which then relaxes the crystal by its own method. Runs on elements and free atoms, which many crystals share, are mostly left out too. Machines differ, so like runs' times can differ severalfold. K-points are counted before symmetry."], "calculated": {"meta-GGAs": [{"method": "r²SCAN with spin–orbit coupling", "program": "dft", "structure_from": "r²SCAN+rVV10", "calculation": "an absorption spectrum with spin–orbit coupling", "qualified_as": {"electronic permittivity": "by independent particles and with the shift to HSE06's gap; a mean over directions", "refractive index": "by independent particles and with the shift to HSE06's gap, at long wavelengths; a mean over directions", "birefringence": "by independent particles and with the shift to HSE06's gap, at long wavelengths; in size"}, "values": {"electronic permittivity": 9.22, "refractive index": 3.04, "birefringence": 0.00508}, "vCPU_hours": 14, "longest_run": "r²SCAN+SOC single point with independent-particle optics (8 atoms, 6×6×6 k-mesh, 18×18×18 k-mesh for the optics, 94 empty bands): 21 min on 32 vCPUs (AMD EPYC)"}, {"method": "r²SCAN+rVV10 with independent particles and r²SCAN+rVV10's gap", "program": "dft", "structure_from": "r²SCAN+rVV10", "calculation": "an absorption spectrum", "qualified_as": {"electronic permittivity": "a mean over directions", "refractive index": "at long wavelengths; a mean over directions", "birefringence": "at long wavelengths; in size"}, "values": {"electronic permittivity": 10.2, "refractive index": 3.19, "birefringence": 0.00114}, "vCPU_hours": 0.24, "longest_run": "r²SCAN+rVV10 single point with independent-particle optics (8 atoms, 147 k-points, 47 empty bands): 3.2 min on 4 vCPUs (AMD EPYC)"}], "hybrid functionals": [{"method": "r²SCAN+rVV10 with independent particles and HSE06's gap", "program": "dft", "structure_from": "r²SCAN+rVV10", "calculation": "an absorption spectrum", "qualified_as": {"electronic permittivity": "a mean over directions", "refractive index": "at long wavelengths; a mean over directions", "birefringence": "at long wavelengths; in size"}, "values": {"electronic permittivity": 9.04, "refractive index": 3.01, "birefringence": 0.00816}, "vCPU_hours": 0.99, "longest_run": "r²SCAN+rVV10 single point with independent-particle optics (8 atoms, 147 k-points, 47 empty bands): 5.4 min on 4 vCPUs (Intel Xeon)"}], "GW and the Bethe–Salpeter equation": [{"method": "r²SCAN+rVV10 with independent particles and G₀W₀'s gap", "program": "dft", "structure_from": "r²SCAN+rVV10", "calculation": "an absorption spectrum", "qualified_as": {"electronic permittivity": "a mean over directions", "refractive index": "at long wavelengths; a mean over directions", "birefringence": "at long wavelengths; in size"}, "notes": ["A shift to G₀W₀'s gap, with no excitons to draw the absorption back down, tends to make the index and its dispersion too low, most where the gap is wide."], "values": {"electronic permittivity": 8.77, "refractive index": 2.96, "birefringence": 0.00912}, "vCPU_hours": 6.6, "longest_run": "G₀W₀@r²SCAN quasiparticle energies with their ground state (8 atoms, 75 k-points, 672 bands, 100 eV screening cutoff): 15 min on 16 vCPUs (AMD EPYC)", "notes_on_the_results": {"notes": ["The compact d levels of Ag converge very slowly with the basis in GW, so where they form a band edge, the gap rests on the DFT code's correction for that basis, and may be off by a few tenths of an eV."]}}]}, "without_a_value": [{"methods": ["the dielectric response, on PBE"], "why": "It ran, and gave no value of this that we count. Its report says: This tool's values are printed only as calculated, and are too unsure to count as results. In PBE the gap is only 0.05 eV, which is under the limit that we set for relying on the response to a field."}, {"methods": ["the dielectric response, on PBE+D3"], "why": "It ran, and gave no value of this that we count. Its report says: This tool's values are printed only as calculated, and are too unsure to count as results. In PBE+D3 the least direct gap is only 0.15 eV, which is under the limit that we set for relying on the response to a field."}, {"methods": ["the dielectric response, on r²SCAN+rVV10", "the dielectric response, on r²SCAN", "the dielectric response, on r²SCAN+D3", "the dielectric response, on r²SCAN+D4", "the electrons' response (functional: r2scan)"], "why": "It ran, and gave no value of this that we count. Its report says: This tool's values are printed only as calculated, and are too unsure to count as results. The response to a field didn't converge with the k-points."}, {"methods": ["a repeat of the dielectric response, on r²SCAN+rVV10"], "why": "It ran, and gave no value of this that we count. Its report says: The response to a field didn't converge with the k-points."}, {"methods": ["the dielectric response, on HSE06", "the dielectric response, on HSE06+D3", "the dielectric response, on HSEsol", "the dielectric response, on B3LYP", "the dielectric response, on r²SCANh", "the electrons' response (functional: hse06)"], "why": "It ran, and gave no value of this that we count. Its report says: This tool's values are printed only as calculated, and are too unsure to count as results. The response to a field didn't converge with the k-points of our usual mesh, and no finer one was run."}, {"methods": ["the dielectric response, on PBE0"], "why": "It ran, and gave no value of this that we count. Its report says: This tool's values are printed only as calculated, and are too unsure to count as results. The response to a field didn't converge with the k-points of our usual mesh, nor with those of a finer one."}, {"methods": ["the dielectric response, on r²SCAN0"], "why": "It ran, and gave no value of this that we count. Its report says: This tool's values are printed only as calculated, and are too unsure to count as results. The response to a field didn't converge with the k-points of our usual mesh, and a run on a finer one gave no result."}, {"methods": ["the dielectric response, on LDA"], "why": "Our set-up doesn't run it: A permittivity needs an insulator, and this crystal has no gap, or almost none. That goes by its ground state in LDA, and not by the real crystal."}, {"methods": ["the dielectric response, on PBEsol"], "why": "It ran, and gave no value of this that we count. Its report says: This tool's values are printed only as calculated, and are too unsure to count as results. In PBEsol the gap is only 0.08 eV, which is under the limit that we set for relying on the response to a field."}, {"methods": ["the dielectric response, on RPBE"], "why": "It ran, and gave no value of this that we count. Its report says: This tool's values are printed only as calculated, and are too unsure to count as results. In RPBE the gap is only 0.09 eV, which is under the limit that we set for relying on the response to a field."}, {"methods": ["the dielectric response, on revPBE"], "why": "It ran, and gave no value of this that we count. Its report says: This tool's values are printed only as calculated, and are too unsure to count as results. In revPBE the gap is only 0.08 eV, which is under the limit that we set for relying on the response to a field."}, {"methods": ["the dielectric response, on BLYP"], "why": "Our set-up doesn't run it: A permittivity needs an insulator, and this crystal has no gap, or almost none. That goes by its ground state in BLYP, and not by the real crystal."}, {"methods": ["the dielectric response, on revPBE+D3"], "why": "It ran, and gave no value of this that we count. Its report says: This tool's values are printed only as calculated, and are too unsure to count as results. In revPBE+D3 the least direct gap is only 0.27 eV, which is under the limit that we set for relying on the response to a field."}, {"methods": ["the electrons' response (functional: pbesol)"], "why": "It ran, and gave no value of this that we count. Its report says: Electronic permittivity: no result. In PBEsol the crystal has no gap, or almost none, and so no permittivity."}]}